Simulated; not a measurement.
{"material": "amorphous SiO₂/largely crystalline HfO₂ with an oxide layer of 75% Nb and 25% Sr", "family": "dipole layers between amorphous silica and largely crystalline hafnia", "design": {"dopant": "Sr", "codopant": "Nb", "share": 75}, "added_cations_1e14_per_cm2": {"Nb": 5.44, "Sr": 1.81}, "method": "Learned potentials made this structure. NEP89 quenched the two films, and PET-MAD relaxed them, and then, with every mass set to 25 u, melted the middle of the stack at 5000 K, held it at 3200 K for 4.5 ps, cooled it to 1400 K in 9 ps and then to 100 K, and relaxed it. r²SCAN at 500 eV (PAW, Γ point, dipole correction) then relaxed it for up to 12 steps, towards 0.12 eV/Å. Atoms tagged 0 stayed where the potentials put them, and those tagged 2 moved as one body. The undoped stacks' and crystalline oxides' values were calculated beforehand in the DFT code, with the same PAW files. A threshold shift is the vacuum step of a blank, which is the same stack with a layer of HfO₂, less this stack's.", "check_against_measurements": "This method missed its check: for six elements, differences between mean shifts were 0.32 V off, where 0.25 was allowed and predicting no change gives 0.44. That supports a large change's direction, and not its size. The other quantities are unchecked. No measured shift was compared for Nb. Measured with Sr alone, in other stacks: the most negative of five caps of unknown dose (Kirsch et al., Applied Physics Letters, 2008), whose shifts were 0.25 to 0.6 V in size (Sivasubramani et al., VLSI Symposium 2007).", "limits": "There is no silicon channel, gate metal or fixed charge, and the layer was put at the interface by hand. The potentials have no explicit long-range electrostatics. PET-MAD's energies favour large dipoles more than r²SCAN's do, so it probably exaggerates differences between layers. The slab's free faces can set its gap. The melt's height is fixed by an assumed volume for each oxide, which the added thickness mostly repeats.", "note": "This is one small glass. Its step scatters from glass to glass by 0.6 to 1.2 V, depending on the layer, so only the mean of many is a prediction. A state's shares are as the DFT code divides it among the atoms, and another division would give other shares.", "zero_of_the_shifts": "The blank only adds HfO₂ to HfO₂, which should shift nothing, yet its vacuum step lies 0.26 ± 0.05 V from that of the stack with no layer, for an unknown cause. So the zero of these shifts is unsure by about that much, and those from the blank were mostly more negative than the measured ones.", "threshold_shift_of_all_cells_V": {"mean": -0.516, "standard_error": 0.071, "cells": 128, "mean_from_the_stack_with_no_layer": -0.252}, "r2SCAN": {"vacuum_step_hafnia_less_silica_eV": -1.312, "slab_gap_eV": 3.344, "highest_filled_state_shares": {"Si": 0.01, "O": 0.95, "Hf": 0.03, "Sr": 0.0, "Nb": 0.02}, "lowest_empty_state_shares": {"Si": 0.0, "O": 0.33, "Hf": 0.07, "Sr": 0.0, "Nb": 0.6}, "threshold_shift_V": -0.167, "largest_force_left_eV_per_angstrom": 0.116, "dopants": {"Nb": {"effective_coordination_number": 4.9, "oxygen_bond_angstrom": 1.933, "share_of_its_oxygens_on_Si": 0.22, "share_of_its_oxygens_on_Hf": 0.56}, "Sr": {"effective_coordination_number": 5.66, "oxygen_bond_angstrom": 2.586, "share_of_its_oxygens_on_Si": 0.1, "share_of_its_oxygens_on_Hf": 0.6}}, "Si_O_Si_bridges": 44, "oxygens_on_one_Si": 8, "O_O_bonds": 0}, "structure_from_the_learned_potentials": {"cell_angstrom": [10.5, 10.5, 30.0], "elements": "Si O Si O O O O O O Si O O Si O O O Si O O O Si O O O Si O O O O O Si O Si Si Si Si Si Si O O O O O Si Si O O O Si O O Si O Si Si O O Si O Si O O O O Si O O O O O Si O O Hf O O O O O O O O Hf Hf O Hf O O Hf O O O O O O O O O Hf Hf Hf Hf Hf Hf Hf O Hf O O O O O Hf Hf Hf Hf O O O Hf O O O Hf O O O Hf O O O O O Hf Hf O O O O Hf O Hf O O O Sr O O O Nb O Nb O O Nb O O O Nb O Sr O O O O Nb Nb O O", "tags": "0010100110000100011111110000010100001110001101101101011001100100011011102112212211121121212121122212121112211112112122112222112222121221121212211111111111111111111111111", "positions_angstrom": [[4.132, 8.754, 6.099], [2.688, 8.373, 5.397], [7.892, 9.741, 13.669], [7.721, 10.191, 6.46], [10.421, 6.846, 12.037], [3.812, 10.216, 6.707], [1.936, 1.716, 6.218], [4.524, 2.094, 10.408], [5.847, 2.897, 14.684], [5.612, 3.394, 6.811], [0.353, 2.418, 8.307], [10.269, 0.332, 6.813], [8.254, 7.881, 8.634], [9.581, 2.8, 10.464], [8.756, 3.938, 8.07], [3.432, 5.638, 8.517], [9.342, 2.672, 8.901], [1.757, 2.142, 10.808], [4.391, 0.932, 13.627], [6.586, 4.058, 10.626], [3.509, 9.023, 11.275], [3.338, 7.863, 10.141], [7.756, 3.407, 12.7], [1.807, 4.684, 17.251], [0.407, 1.832, 6.769], [3.043, 1.366, 8.487], [9.001, 9.326, 8.617], [4.945, 4.82, 6.388], [0.233, 7.231, 5.719], [8.488, 8.542, 12.694], [9.237, 6.753, 6.157], [1.395, 6.174, 10.036], [8.638, 3.799, 6.443], [2.546, 6.866, 9.142], [3.883, 5.871, 6.962], [1.753, 7.31, 6.244], [1.162, 5.85, 11.592], [6.942, 4.67, 12.093], [3.0, 10.387, 10.585], [9.83, 2.774, 5.942], [2.514, 5.866, 6.067], [5.71, 3.415, 8.415], [10.253, 2.172, 12.786], [0.406, 2.806, 11.429], [7.04, 8.724, 6.241], [7.938, 5.935, 12.206], [0.669, 4.344, 11.793], [8.46, 1.379, 8.423], [5.207, 3.517, 9.966], [8.069, 0.713, 12.951], [4.424, 7.41, 6.987], [8.807, 7.233, 11.772], [5.634, 8.903, 5.437], [4.331, 2.436, 14.196], [8.668, 2.192, 13.255], [9.16, 6.843, 7.78], [8.917, 5.226, 5.729], [3.064, 1.407, 10.102], [8.34, 7.456, 10.205], [3.354, 1.25, 6.918], [6.888, 8.104, 7.763], [6.33, 9.483, 14.011], [7.098, 3.296, 6.146], [4.581, 2.198, 6.407], [8.854, 0.055, 7.573], [2.744, 3.228, 19.14], [5.493, 5.205, 12.706], [1.863, 7.658, 7.864], [0.106, 8.538, 20.587], [3.181, 10.128, 15.346], [3.96, 4.796, 12.235], [8.114, 7.74, 5.494], [9.163, 1.466, 24.548], [1.486, 5.017, 19.33], [8.315, 6.218, 18.731], [6.354, 1.464, 24.599], [9.164, 4.969, 24.546], [5.279, 1.349, 20.078], [1.424, 3.215, 22.787], [3.92, 8.465, 24.55], [5.301, 8.605, 20.445], [7.041, 7.182, 16.133], [9.265, 10.284, 16.927], [10.458, 10.213, 24.175], [0.013, 4.942, 20.745], [6.995, 1.404, 18.926], [3.914, 1.471, 24.544], [5.987, 1.786, 17.173], [7.792, 1.466, 23.076], [8.505, 1.685, 17.164], [3.956, 6.714, 22.59], [8.698, 2.556, 14.844], [9.17, 8.467, 24.549], [7.286, 4.444, 16.875], [5.559, 6.523, 18.624], [3.912, 4.969, 24.55], [6.353, 4.964, 24.6], [3.949, 3.222, 22.59], [6.71, 4.962, 19.207], [5.208, 6.716, 24.175], [3.587, 3.778, 17.183], [2.543, 4.967, 23.074], [9.365, 3.222, 20.515], [9.377, 6.757, 20.481], [4.361, 6.838, 20.416], [6.674, 3.216, 22.786], [10.461, 6.716, 24.171], [5.008, 9.149, 11.877], [0.341, 6.678, 18.943], [0.09, 1.421, 20.74], [7.829, 3.209, 19.179], [9.2, 3.214, 22.592], [1.579, 8.331, 19.225], [4.215, 3.314, 20.492], [7.791, 4.966, 23.075], [4.154, 10.145, 20.501], [9.203, 10.214, 22.591], [1.105, 4.966, 24.597], [8.014, 5.034, 20.938], [9.278, 10.112, 20.447], [1.104, 1.465, 24.603], [6.361, 8.467, 24.601], [6.678, 10.215, 22.783], [5.204, 3.216, 24.173], [5.106, 3.744, 18.637], [5.382, 5.025, 20.782], [6.679, 6.717, 22.789], [5.211, 10.214, 24.174], [1.428, 10.216, 22.787], [3.954, 10.212, 22.592], [8.159, 8.419, 20.955], [9.204, 6.717, 22.589], [8.565, 9.857, 15.132], [2.547, 8.467, 23.076], [2.54, 1.466, 23.076], [2.783, 1.486, 20.924], [4.653, 8.744, 17.461], [1.43, 6.718, 22.781], [8.042, 1.367, 20.884], [10.454, 3.214, 24.176], [1.721, 8.532, 17.17], [7.796, 8.466, 23.077], [1.111, 8.464, 24.598], [2.803, 8.482, 20.93], [2.84, 6.689, 19.089], [1.929, 6.633, 15.641], [2.718, 10.258, 18.981], [3.689, 3.434, 13.066], [3.411, 2.739, 15.503], [1.477, 1.521, 19.408], [9.934, 5.681, 15.967], [4.45, 9.448, 13.788], [8.054, 10.209, 18.763], [2.047, 1.686, 17.481], [5.184, 7.268, 16.684], [9.463, 8.263, 17.149], [2.815, 4.916, 20.951], [2.805, 8.871, 12.754], [2.114, 10.347, 16.749], [0.256, 3.128, 18.948], [0.167, 3.024, 16.335], [4.374, 7.842, 14.929], [4.079, 4.525, 10.636], [0.474, 0.321, 15.971], [4.135, 5.59, 16.47], [7.148, 2.799, 16.086], [8.696, 6.642, 16.89], [0.208, 10.469, 18.689], [2.636, 5.825, 12.436]]}, "structure_after_r2SCAN": {"cell_angstrom": [10.5, 10.5, 30.0], "elements": "Si O Si O O O O O O Si O O Si O O O Si O O O Si O O O Si O O O O O Si O Si Si Si Si Si Si O O O O O Si Si O O O Si O O Si O Si Si O O Si O Si O O O O Si O O O O O Si O O Hf O O O O O O O O Hf Hf O Hf O O Hf O O O O O O O O O Hf Hf Hf Hf Hf Hf Hf O Hf O O O O O Hf Hf Hf Hf O O O Hf O O O Hf O O O Hf O O O O O Hf Hf O O O O Hf O Hf O O O Sr O O O Nb O Nb O O Nb O O O Nb O Sr O O O O Nb Nb O O", "tags": "0010100110000100011111110000010100001110001101101101011001100100011011102112212211121121212121122212121112211112112122112222112222121221121212211111111111111111111111111", "positions_angstrom": [[4.132, 8.754, 6.099], [2.688, 8.373, 5.397], [7.896, 9.569, 13.592], [7.721, 10.191, 6.46], [10.448, 6.732, 12.022], [3.812, 10.216, 6.707], [1.936, 1.716, 6.218], [4.553, 2.021, 10.4], [5.868, 2.568, 14.656], [5.612, 3.394, 6.811], [0.353, 2.418, 8.307], [10.269, 0.332, 6.813], [8.254, 7.881, 8.634], [9.599, 2.808, 10.461], [8.756, 3.938, 8.07], [3.432, 5.638, 8.517], [9.342, 2.672, 8.901], [1.774, 2.078, 10.791], [4.352, 0.71, 13.477], [6.639, 3.869, 10.654], [3.564, 8.964, 11.244], [3.376, 7.84, 10.096], [7.814, 3.269, 12.753], [1.871, 4.256, 17.158], [0.407, 1.832, 6.769], [3.043, 1.366, 8.487], [9.001, 9.326, 8.617], [4.945, 4.82, 6.388], [0.233, 7.231, 5.719], [8.492, 8.374, 12.649], [9.237, 6.753, 6.157], [1.443, 6.125, 10.06], [8.638, 3.799, 6.443], [2.546, 6.866, 9.142], [3.883, 5.871, 6.962], [1.753, 7.31, 6.244], [1.215, 5.759, 11.605], [7.002, 4.51, 12.103], [3.053, 10.34, 10.584], [9.83, 2.774, 5.942], [2.514, 5.866, 6.067], [5.71, 3.415, 8.415], [10.278, 2.027, 12.732], [0.428, 2.734, 11.414], [7.04, 8.724, 6.241], [8.0, 5.772, 12.132], [0.727, 4.251, 11.839], [8.46, 1.379, 8.423], [5.242, 3.435, 9.968], [8.088, 0.529, 12.848], [4.424, 7.41, 6.987], [8.839, 7.093, 11.722], [5.634, 8.903, 5.437], [4.351, 2.183, 14.102], [8.698, 1.991, 13.201], [9.16, 6.843, 7.78], [8.917, 5.226, 5.729], [3.088, 1.355, 10.099], [8.351, 7.392, 10.182], [3.354, 1.25, 6.918], [6.888, 8.104, 7.763], [6.344, 9.333, 13.977], [7.098, 3.296, 6.146], [4.581, 2.198, 6.407], [8.854, 0.055, 7.573], [2.843, 2.754, 19.022], [5.562, 5.052, 12.725], [1.863, 7.658, 7.864], [0.227, 8.079, 20.459], [3.387, 9.889, 15.382], [4.024, 4.673, 12.243], [8.114, 7.74, 5.494], [9.299, 1.0, 24.422], [1.581, 4.551, 19.237], [8.42, 5.803, 18.595], [6.49, 0.997, 24.472], [9.3, 4.502, 24.42], [5.379, 0.9, 19.958], [1.56, 2.748, 22.66], [4.055, 7.998, 24.423], [5.418, 8.149, 20.334], [7.098, 6.734, 15.975], [9.342, 9.835, 16.828], [10.594, 9.746, 24.049], [0.126, 4.488, 20.645], [7.113, 0.924, 18.829], [4.05, 1.004, 24.418], [6.064, 1.341, 17.1], [7.927, 0.999, 22.949], [8.577, 1.246, 17.094], [4.091, 6.248, 22.463], [8.742, 2.195, 14.808], [9.306, 8.0, 24.422], [7.387, 4.043, 16.817], [5.65, 6.089, 18.498], [4.047, 4.502, 24.424], [6.489, 4.498, 24.473], [4.085, 2.755, 22.463], [6.813, 4.536, 19.068], [5.344, 6.249, 24.049], [3.674, 3.423, 17.069], [2.679, 4.5, 22.947], [9.454, 2.781, 20.392], [9.485, 6.299, 20.349], [4.483, 6.381, 20.289], [6.81, 2.749, 22.659], [10.597, 6.249, 24.044], [5.064, 8.979, 11.832], [0.447, 6.22, 18.822], [0.197, 0.974, 20.638], [7.884, 2.749, 19.103], [9.336, 2.748, 22.465], [1.695, 7.853, 19.101], [4.339, 2.86, 20.359], [7.927, 4.499, 22.948], [4.268, 9.684, 20.372], [9.339, 9.747, 22.465], [1.24, 4.499, 24.47], [8.138, 4.59, 20.803], [9.399, 9.638, 20.326], [1.24, 0.998, 24.476], [6.496, 8.0, 24.474], [6.813, 9.748, 22.657], [5.339, 2.749, 24.047], [5.182, 3.345, 18.505], [5.509, 4.567, 20.667], [6.815, 6.25, 22.662], [5.347, 9.747, 24.047], [1.563, 9.749, 22.66], [4.09, 9.746, 22.466], [8.279, 7.954, 20.828], [9.34, 6.25, 22.462], [8.584, 9.621, 15.04], [2.682, 8.0, 22.949], [2.676, 0.999, 22.95], [2.894, 1.018, 20.807], [4.845, 8.376, 17.408], [1.566, 6.251, 22.655], [8.161, 0.89, 20.758], [10.59, 2.748, 24.049], [1.864, 8.078, 17.053], [7.932, 7.999, 22.95], [1.247, 7.997, 24.472], [2.924, 8.028, 20.794], [2.948, 6.216, 18.974], [1.97, 6.186, 15.529], [2.809, 9.826, 18.858], [3.748, 3.287, 13.037], [3.398, 2.421, 15.398], [1.577, 1.071, 19.315], [9.98, 5.199, 15.81], [4.471, 9.221, 13.76], [8.161, 9.721, 18.652], [2.055, 1.254, 17.373], [5.256, 6.909, 16.551], [9.539, 7.798, 16.91], [2.939, 4.448, 20.826], [2.838, 8.755, 12.703], [2.187, 9.931, 16.696], [0.341, 2.685, 18.849], [0.26, 2.593, 16.223], [4.424, 7.544, 14.851], [4.142, 4.466, 10.636], [0.556, -0.18, 15.858], [4.184, 5.226, 16.344], [7.195, 2.389, 16.036], [8.746, 6.167, 16.728], [0.313, 10.007, 18.578], [2.696, 5.702, 12.455]]}, "run_times": ["melt and quench of 2 cells with the learned potential PET-MAD, 64 runs (169 atoms): 2,205 to 4,944 s each on 4 vCPUs (AMD EPYC, Intel Xeon).", "r²SCAN relaxation, 128 runs (169 atoms): 111 to 1,099 s each on 16 vCPUs (AMD EPYC, Intel Xeon).", "HSE06 single point, 4 runs (169 atoms): 455 to 618 s each on 16 vCPUs (AMD EPYC)."]}